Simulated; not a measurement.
{"formula": "K2SeCl8", "space_group": "C2/m", "property": "band gap", "method": {"name": "HSE06, without phonons or spin–orbit coupling, but for the values that name the coupling", "program": "dft", "known_error": "In our tests on 150 semiconductors to which it gave 1 to 4 eV, HSE06 missed the measured gap by 0.3 eV on average, and was up to about 1 eV too narrow in ionic ones."}, "notes": ["Coordinates of k are in the reciprocal axes of the conventional cell."], "structure": {"cell": {"a": 12.658, "b": 6.894, "c": 8.008, "beta": 115.35}, "sites": [["K", "4i", 0.2602, 0, 0.7544], ["Se", "2a", 0, 0, 0], ["Cl", "4i", 0.1613, 0, 0.3104], ["Cl", "4i", 0.4116, 0, 0.4563], ["Cl", "8j", 0.0935, 0.2442, 0.8987]], "relaxed_in": "r²SCAN+rVV10", "starting_structure": "a calculated one from the Alexandria database"}, "values": {"band_gap_eV": 2.8, "gap_type": "indirect", "valence_top_at": "zone-boundary point k = (0.5, 0.5, −0.5)", "conduction_bottom_at": "zone-boundary point k = (1, 0, 0)", "least_direct_gap_eV": 2.87, "least_direct_gap_at": "zone-boundary point k = (0.5, 0.5, −0.5)", "band_gap_with_spin_orbit_eV": 2.79}, "ground_state": {"method": "r²SCAN+rVV10", "program": "dft", "energy_above_hull_meV_per_atom": 61, "band_gap_eV": 2.13, "magnetic_order": "none"}, "notes_on_the_results": {"notes": ["The gap with spin–orbit coupling is HSE06's, less the 0.01 eV that the coupling takes from the gap in r²SCAN on this structure."]}, "run_times": {"this_property": ["HSE06 single point with band energies (11 atoms, 30 k-points, bands at 6 k-points): 46 s on 16 vCPUs (Intel Xeon).", "r²SCAN single point, 2 runs (11 atoms): 10 s (30 k-points) and 39 s (120 k-points) on 4 vCPUs (Intel Xeon).", "r²SCAN single point with band energies (11 atoms, 30 k-points, bands at 76 k-points): 8 s on 16 vCPUs (Intel Xeon).", "r²SCAN single point with band energies, 2 runs (11 atoms, 30 k-points): 26 s (bands at 15 k-points) and 36 s (bands at 37 k-points) on 4 vCPUs (Intel Xeon).", "r²SCAN+SOC single point with band energies (11 atoms, 30 k-points, with a search for the band edges over many further k-points): 13 s on 16 vCPUs (Intel Xeon).", "Together these used 25 vCPU-minutes.", "Of these, the runs added for a study of the band edges with spin–orbit coupling (methods run: r²SCAN, r²SCAN+SOC) used 13 vCPU-minutes.", "A calculation may also rest on runs that weren't added for it."]}}